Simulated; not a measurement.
{"formula": "Fe2ScSnO6", "space_group": "P1", "property": "effective masses", "method": {"name": "r²SCAN+U without spin–orbit coupling or phonons, as the bare bands' conductivity masses, averaged over each edge's carriers at 300 K", "program": "The DFT code and BoltzTraP2 26.3.1"}, "notes": ["A carrier's mass is the harmonic mean over directions.", "The distance to the next band is the least at one k-point, among the states within 0.1 eV of the edge.", "A density-of-states mass is that of one band with both spins which would hold as many carriers.", "The moments are held in their order, which a real crystal may have lost at 300 K. Another order, even of nearly the same energy, can halve or double a heavy mass.", "Values are capped at 50 mₑ. A heavier mass is only rough, and the interpolation's noise can make it far too light.", "These masses can depend strongly on the U, and with the same U two codes differed by a quarter in one of our tests. Real carriers in such a crystal may hop as small polarons, which are left out.", "Coordinates of k are in the reciprocal axes of the conventional cell.", "The remaining notes are on the crystal's structure and ground state.", "In our tests on oxides, the gap in r²SCAN with a U missed measured ones by 0.5 eV on average, and was about as often too wide as too narrow.", "r²SCAN+U can choose the wrong magnetic order, or give one to a crystal that really has none."], "caution": "Some of these results are doubtful; see the notes after them.", "structure": {"cell": {"a": 5.236, "b": 5.253, "c": 5.597, "alpha": 117.18, "beta": 90.78, "gamma": 119.86}, "sites": [["Fe", "1a", 0, 0, 0], ["Fe", "1a", 0.4889, 0.9829, 0.4843], ["Sc", "1a", 0.2787, 0.5619, 0.8598], ["Sn", "1a", 0.7847, 0.5761, 0.3728], ["O", "1a", 0.0842, 0.4936, 0.1807], ["O", "1a", 0.1957, 0.0732, 0.6611], ["O", "1a", 0.3928, 0.0835, 0.1739], ["O", "1a", 0.5892, 0.7855, 0.6717], ["O", "1a", 0.675, 0.7722, 0.1816], ["O", "1a", 0.8696, 0.4536, 0.6613]], "relaxed_in": "r²SCAN+U (U = 2.5 eV on Fe)", "starting_structure": "a calculated one from the Alexandria database"}, "values": {"electron_mass_mₑ": 3.2, "electron_masses_by_direction_mₑ": {"at 19° from b": 2.1, "at 11° from [110]": 2.2, "normal to the ab plane": "over 50"}, "electron_density_of_states_mass_mₑ": 2.6, "effective_density_of_conduction_states_at_300_K_per_cm3": 1.1e+20, "conduction_bottom_at": "Γ", "distance_to_the_next_conduction_band_of_its_spin_eV": 0.22, "distance_to_the_conduction_bottom_of_the_other_spin_eV": 1.22, "hole_mass_mₑ": 19, "hole_masses_by_direction_mₑ": {"at 13° from b": 11, "at 11° from [10−1]": 21, "at 19° from [111]": "over 50"}, "hole_density_of_states_mass_mₑ": 14, "effective_density_of_valence_states_at_300_K_per_cm3": 1.3e+21, "valence_top_at": "near k = (0.1, 0.07, 0.39)", "distance_to_the_next_valence_band_of_its_spin_eV": 1.56, "distance_to_the_valence_top_of_the_other_spin_eV": 1.03}, "ground_state": {"method": "r²SCAN+U", "program": "dft", "energy_above_hull_meV_per_atom": 30, "magnetic_order": "ferrimagnetic"}, "notes_on_the_results": {"notes": ["Electrons, whose edge lies at Γ: 2.10 mₑ at 19° from b, 2.18 at 11° from [110] and 59 normal to the ab plane, with a harmonic mean of 3.16. Their density-of-states mass, that of one band with both spins which would hold as many carriers as all their valleys do, is 2.61 mₑ. At the edge's own wavevector, the next band of its spin lies 0.42 eV higher. Among the states within 0.1 eV of the edge, that vertical distance falls to about 0.22 eV. The other spin's edge lies about 1.22 eV higher.", "Holes, whose edge lies at a point near k = (0.1, 0.07, 0.39): 10.7 mₑ at 13° from b, 21.4 at 11° from [10−1] and 59 at 19° from [111], with a harmonic mean of 19.1. Their density-of-states mass, that of one band with both spins which would hold as many carriers as all their valleys do, is 13.9 mₑ. At the edge's own wavevector, the next band of its spin lies 1.79 eV lower. Among the states within 0.1 eV of the edge, that vertical distance falls to about 1.56 eV. The other spin's edge lies about 1.03 eV lower.", "HSE06 puts the valence top at zone-boundary point k = (0, 0, 0.5), so the holes' masses may differ from these.", "The remaining notes are on the crystal's structure and ground state.", "The lowest calculated mixture of competing phases rests on the fitted energy of Fe, with which that metal's compounds are usually off by 0.1 eV for each of its atoms, and seldom by over 0.3. Alloys and other metal-rich compounds of Fe are left out in r²SCAN+U, and one of them might lower the mixture."], "on_the_method": {"known_error": "We have no test on magnets or on bands as narrow as its electrons' and holes', whose masses depend strongly on the functional and the U, and whose real carriers often hop as small polarons."}}, "run_times": {"this_property": ["r²SCAN+U single point with band energies, 6 runs (10 atoms, 7×7×7 k-mesh, spin-polarised): from 27 s (bands at 1 k-point) to 46 s (bands at 320 k-points) on 16 vCPUs (AMD EPYC), summing to 3.9 min.", "BoltzTraP2, band interpolation and Boltzmann transport (10 atoms, 4 bands, 562 irreducible k-points): 20 s on 4 vCPUs (AMD EPYC).", "Together these used 63 vCPU-minutes."]}}